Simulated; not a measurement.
{"formula": "CsTmMgS3", "space_group": "Cmcm", "property": "orbital make-up of the electronic states", "method": {"name": "r²SCAN+rVV10, with Löwdin's projections of the states", "program": "our DFT code", "known_error": "In our tests on 61 crystals, our DFT code and VASP agreed within 0.05 eV on a centre and 1 point on a share nine times in ten, but another choice of orbitals often changes a share by 10 to 60% of itself, and typically moves a centre by 0.1 eV, or by 0.3 for an early metal's d and 0.7 for a metal's p."}, "notes": ["Our DFT code projects the states on free atoms' orbitals, made orthogonal by Löwdin's method, and our own script averages over energy, so counts and shares are approximate.", "A shell's centre is the mean energy of the middle 80% of its filled states, over all its element's atoms, and its marks are the means around their 10% and 90% points. Its count includes its share of the bonds, so a formally empty shell has one too.", "Energies are from the valence-band top, and states are counted down to −17 eV. A shell may have gaps between its marks, so its centre is a mean and needn't be a level. Weight in a distant band can pull a mark far out, and the centre too.", "The shares of the highest filled and the lowest empty state are means over any states that are degenerate with them. Those within 0.3 eV can differ, since a flatter band nearby can outweigh that state.", "The rest of the states lies in shells that aren't named, such as most elements' outer s, or in no orbital, as between the atoms. Most metals' empty p shells aren't projected on, so their neighbours' counts and shares take in part of that weight.", "The empty d shell of Cs isn't projected on, so the other atoms' shares take in part of that weight.", "The d shell of Tm is wide enough to take in part of the neighbours' states, so its weight in the filled states can be too high.", "These states are calculated without spin–orbit coupling, which would split Cs 5p.", "The remaining notes are on the crystal's structure and ground state.", "Tm is calculated as trivalent, with its 4f electrons held in the core, so their moment and levels are left out. Its PAW file is pslibrary's, regenerated with an added f projector that was set by agreement with VASP.", "Tm's empty 4f level may really lie below the conduction band, and narrow the gap.", "The gap in r²SCAN+rVV10 is usually too narrow, unless a real 4f level lies inside it."], "structure": {"cell": {"a": 4.036, "b": 15.29, "c": 10.596}, "sites": [["Cs", "4c", 0, 0.2637, 0.25], ["Tm", "4a", 0, 0, 0], ["Mg", "4c", 0, 0.5424, 0.25], ["S", "4c", 0, 0.9522, 0.25], ["S", "8f", 0, 0.3856, 0.5502]], "relaxed_in": "r²SCAN+rVV10", "starting_structure": "a calculated one from the Open Quantum Materials Database"}, "values": {"filled_shells": {"Cs 5p": {"electrons_per_atom": 6.0, "centre_eV": -7.37, "lower_mark_eV": -7.8, "upper_mark_eV": -7.1}, "Tm 5d": {"electrons_per_atom": 1.9, "centre_eV": null, "lower_mark_eV": null, "upper_mark_eV": -1.0}, "S 3p": {"electrons_per_atom": 5.1, "centre_eV": -1.46, "lower_mark_eV": -3.0, "upper_mark_eV": -0.3}}, "shares_within_0.3_eV_of_the_valence_band_top_percent": {"S 3p": 96, "Tm 5d": 1, "the rest": 4}, "shares_within_0.3_eV_of_the_conduction_band_bottom_percent": {"Tm 5d": 76, "S 3p": 4, "the rest": 20}, "shares_of_the_highest_filled_state_percent": {"S 3p": 98, "the rest": 2}, "shares_of_the_lowest_empty_state_percent": {"Tm 5d": 62, "S 3p": 5, "the rest": 33}}, "ground_state": {"method": "r²SCAN+rVV10", "program": "our DFT code", "energy_above_hull_meV_per_atom": 37, "magnetic_order_without_4f_moments": "none"}, "notes_on_the_results": {"notes": ["Part of Tm 5d lies far down, among the s bands, which pull its lower mark down to −11.2 eV, and can pull its centre too, which comes out at −3.14 eV, so neither is given as a value.", "The highest energy at which Cs 5p holds most of the states is −7.01 eV, and the next band begins 3.15 eV above that."]}, "run_times": {"this_property": ["Our DFT code, r²SCAN+rVV10 single point with density of states (12 atoms, 147 k-points, 1,176-point k-mesh for the density of states): 55 s on 16 vCPUs (Intel Xeon)."]}}